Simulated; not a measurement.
{"material": "R-3m LiPb(11-20) on Pm-3n W(110)", "family": "joints between two conductors", "design": {"substrate": "W Pm-3n", "film": "LiPb", "fit": 1}, "method": "One abrupt interface between two stoichiometric slabs in vacuum, at 0 K, with the film strained to the substrate. Indices are on the axes of each space group's standard setting. Each crystal was relaxed beforehand in r²SCAN+rVV10 in VASP. The learned potential PET-MAD ranked its faces and endings, and with D3 chose the arrangement, and but for magnetic metals and some other magnets set the film's thinning and inner displacements and each slab's far face, which DFT holds as they are. r²SCAN+rVV10 in our DFT code (PAW, 480 eV, dipole correction) relaxed up to 6 Å on each side of the interface, and the same atoms of each slab alone, for up to three pairs of endings. The values are those of the pair with the highest work of separation less the cost of its two cuts, which is the potential's less what the bare slabs gain in DFT.", "check_against_measurements": {"summary": "The works were compared with published values for 30 pairs. The 6 pairs of solid elements, whose values rest on estimated surface energies, were 0.27 J/m² off (root mean square), but the 24 of a metal on a carbide, nitride or boride, mostly measured as liquid drops and then raised by 28% (the median by which the solid metals' calculated surface energies exceed their liquids' measured surface tensions), were 1.3 J/m² too high on average, and their differences hardly beat predicting none (1.15 against 1.26 J/m²). The work functions of 41 faces, nearly all of elements, were 0.31 eV off, and 0.11 eV too low on average. Works between other compounds, and the distance, are unchecked. About a fifth of the library was added after this comparison: most of its magnets, ordered alloys and semimetals, every crystal of over 24 atoms, and those with Pr, Nd or a noble gas.", "properties": {"work of separation": {"bar": "missed, with an error in a change of 1.18 J/m², against a bar of 0.45 and 1.44 for predicting no change", "least_change_taken_as_resolved": "1.45 J/m²"}, "contact potential": {"bar": "missed, with an error in a change of 0.41 eV, against a bar of 0.30 and 0.82 for predicting no change", "least_change_taken_as_resolved": "0.45 eV"}}}, "warnings": ["Nothing tests how far the two crystals would react in time, or whether this interface could be grown. Other faces, endings or oxygen contents can give very different values."], "substrate": {"formula": "W", "space_group": "Pm-3n", "lattice_lengths_A": [5.037, 5.037, 5.037], "face": "(110)", "cells_in_the_ending": 1, "outer_planes_before_relaxing": "W₂, W₂ at 0.9 Å, W₂ at 1.8 Å, W₂ at 2.7 Å", "bare_work_function_eV": 4.72}, "film": {"formula": "LiPb", "space_group": "R-3m", "lattice_lengths_A": [4.973, 4.973, 6.115], "face": "(11-20)", "cells_in_the_ending": 1, "outer_planes_before_relaxing": "LiPb, LiPb at 2.5 Å", "on_the_relaxed_bare_face": "each element's outermost atom lies at a depth of 0.0 Å for Pb and 0.0 Å for Li", "note": "The lattice lengths are the unstrained crystal's, and the bare levels the strained film's.", "bare_work_function_eV": 3.84}, "fit": "2 cells of LiPb(11-20) on 1 of W(110), with [1-102] along [001], in 35.9 Å² and 52 atoms; the film is strained by +1.3% and +0.9% in the plane and −1.1% along its normal", "values": {"work_of_separation_J_per_m2": 2.51, "shortest_distance_across_A": 2.87, "contact_potential_eV": -0.88}, "standard_errors": {"work_of_separation_J_per_m2": 0.07, "contact_potential_eV": 0.29, "shortest_distance_across_A": 0.03}, "definitions": {"work_of_separation_J_per_m2": "The energy to part the interface into two relaxed slabs, with the film still strained.", "shortest_distance_across_A": "The shortest distance between an atom of the substrate and one of the film.", "contact_potential_eV": "The film's work function less the substrate's, on the bare faces that join.", "standard_errors": "Rough allowances for tied endings, a field in a slab, charge in r²SCAN's bands or a semimetal's gap on the k-mesh. They aren't statistical, and leave out the method's own error."}, "search": ["the learned potential PET-MAD, with D3's dispersion, relaxed 32 placings of 2 pairs of endings, and has a work of separation of 2.71 J/m² for this one", "W ends, before relaxing and in one cell of its face, in W₂, W₂ at 0.9 Å, W₂ at 1.8 Å, W₂ at 2.7 Å", "LiPb ends, before relaxing and in one cell of its face, in LiPb, LiPb at 2.5 Å"], "other_endings": ["in the same DFT with W ending in W, W₂ at 0.9 Å, W₂ at 1.8 Å, W₂ at 2.7 Å (the cut goes through a plane of W₂, and leaves it partly filled, with W), which ranks 0.05 J/m² behind: contact potential −0.29 eV and work of separation 2.66 J/m², with a bare work function of 4.14 eV for W and Li–W nearest across (its joined cell's furthest atom, of Pb, moved 1.39 Å; less sure, for a rearranged joined cell)", "another pair of endings ties with the first, in this ranking or in the potential's alone, so its values could have come first"], "bonding": "shortest distance across 2.87 Å (Pb–W, the film's atom first); contacts within 1.17 times their covalent radii and 0.7 Å of both atoms' shortest: Pb–W 19.5 per nm² at 2.87–3.31 Å, Li–W 19.5 per nm² at 2.89–3.29 Å", "structure": {"cell_A": [[5.037, 0.0, 0.0], [0.0, 7.123, 0.0], [0.0, 0.0, 38.4]], "symbols": "W W W W W W W W W W W W W W W W W W W W W W W W W W W W W W W W Li Pb Li Pb Li Pb Li Pb Li Pb Li Pb Li Pb Li Pb Li Pb Li Pb", "substrate_atoms": 32, "positions_from_the_learned_potential_A": [[1.27, 1.78, 6.81], [3.79, 1.78, 6.81], [2.52, 4.52, 7.5], [0.0, 6.16, 7.5], [0.0, 3.6, 8.29], [2.52, 7.08, 8.29], [2.52, 2.71, 9.27], [0.0, 0.85, 9.27], [1.26, 5.34, 10.14], [3.78, 5.34, 10.15], [2.52, 0.88, 11.02], [5.04, 2.68, 11.02], [0.0, 0.0, 11.92], [2.52, 3.56, 11.92], [2.52, 6.23, 12.81], [0.0, 4.45, 12.81], [1.26, 1.78, 13.7], [3.78, 1.78, 13.7], [2.52, 4.45, 14.59], [0.0, 6.23, 14.59], [5.04, 3.56, 15.48], [2.52, 0.0, 15.48], [2.51, 2.68, 16.4], [5.03, 0.88, 16.4], [1.26, 5.33, 17.22], [3.78, 5.34, 17.21], [2.52, 0.86, 18.13], [5.02, 2.7, 18.16], [0.01, 0.15, 19.16], [2.51, 3.37, 19.15], [2.58, 5.94, 19.69], [5.02, 4.75, 19.7], [4.55, 2.62, 31.59], [2.03, 4.4, 31.59], [2.04, 2.62, 29.08], [4.55, 4.39, 29.16], [4.56, 2.61, 26.66], [2.04, 4.39, 26.66], [2.1, 2.52, 24.16], [4.57, 4.35, 24.27], [4.44, 2.43, 21.36], [1.98, 4.32, 21.98], [4.55, 6.18, 31.59], [2.03, 0.84, 31.59], [2.04, 6.18, 29.08], [4.55, 0.83, 29.16], [4.56, 6.18, 26.66], [2.04, 0.83, 26.66], [2.08, 6.24, 24.22], [4.61, 0.9, 24.3], [4.4, 6.43, 21.96], [1.9, 1.06, 21.36]], "relaxed_positions_A": [[1.27, 1.78, 6.81], [3.79, 1.78, 6.81], [2.52, 4.52, 7.5], [0.0, 6.16, 7.5], [0.0, 3.6, 8.29], [2.52, 7.08, 8.29], [2.52, 2.71, 9.27], [0.0, 0.85, 9.27], [1.26, 5.34, 10.14], [3.78, 5.34, 10.15], [2.52, 0.88, 11.02], [5.04, 2.68, 11.02], [0.0, 0.0, 11.92], [2.52, 3.56, 11.92], [2.52, 6.23, 12.81], [0.0, 4.45, 12.81], [1.26, 1.78, 13.7], [3.78, 1.78, 13.7], [2.52, 4.45, 14.59], [0.0, 6.23, 14.59], [5.04, 3.56, 15.49], [2.52, 0.01, 15.49], [2.52, 2.69, 16.41], [5.04, 0.87, 16.43], [1.27, 5.33, 17.24], [3.78, 5.34, 17.23], [2.52, 0.87, 18.16], [5.04, 2.7, 18.18], [-0.01, 0.1, 19.18], [2.55, 3.41, 19.16], [2.56, 5.97, 19.74], [5.07, 4.71, 19.73], [4.25, 2.64, 31.8], [1.72, 4.42, 31.8], [1.73, 2.64, 29.3], [4.25, 4.41, 29.38], [4.25, 2.63, 26.88], [1.73, 4.41, 26.88], [2.09, 2.55, 24.38], [4.55, 4.37, 24.32], [4.4, 2.41, 21.4], [2.01, 4.3, 22.02], [4.25, 6.2, 31.8], [1.72, 0.86, 31.8], [1.73, 6.2, 29.3], [4.25, 0.85, 29.38], [4.25, 6.19, 26.88], [1.73, 0.85, 26.88], [2.07, 6.28, 24.36], [4.58, 0.93, 24.34], [4.48, 6.4, 22.0], [1.89, 1.09, 21.4]], "largest_force_eV_per_A": 0.076}, "run_times": ["structure search with the learned potential PET-MAD and D3 (52 atoms): 102 s on 16 vCPUs (AMD EPYC).", "r²SCAN+rVV10 relaxation of a slab in our DFT code, 5 runs (20 to 52 atoms): 30 to 245 s each on 16 vCPUs (AMD EPYC, Intel Xeon).", "r²SCAN+rVV10 single point of a slab in our DFT code, 5 runs (20 to 52 atoms): 16 to 153 s each on 16 vCPUs (AMD EPYC, Intel Xeon)."]}